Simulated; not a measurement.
{"step": "CHCCHO* → HCO* + CHC*", "face": "Co(0001)", "about": "Part of a network of reactions for the thermal atomic layer deposition of Co on itself. The slab was cut from the crystal at rev-vdW-DF2's lattice (a = 2.478, c = 4.003 Å), and is 6.0 Å thick, with its lowest 50% of atoms held. It's a magnet in rev-vdW-DF2, with up to 1.7 μB on an atom, and the learned potentials that proposed its structures take no spin. In rev-vdW-DF2's tests of this slab with Cl, CO and an adatom, a finer k-mesh than the energies' moved an energy of adsorption by up to 0.02 eV (1.2%), a wider cell (where the site was the same) by 0.01 eV (0.7%), and more held layers by 0.02 eV (0.9%), where the percentages are of those energies' mean size. r²SCAN+rVV10 makes the clean slab a stronger magnet than rev-vdW-DF2 does (1.80 μB an atom against 1.67), and can stand apart on it: counted from CH₄ and H₂, it puts a C atom 0.67 eV higher, against at most 0.13 on the pure metals without spin.", "method": "Plane-wave PAW DFT in our DFT code. rev-vdW-DF2 made the structures and vibrations, from starts that learned potentials proposed, and r²SCAN+rVV10, optB88-vdW and RPBE are single points on those structures. optB88-vdW is close kin to rev-vdW-DF2, so their agreement shows little, and RPBE has no dispersion, so it binds large fragments too weakly. A star marks what is adsorbed. Each fragment is alone in its cell on a clean face, where a film that grows is crowded and rough. Energies are electronic, with no zero-point energy unless they say so. The slab is Co64, with its lowest 32 atoms held, in a cell of 0.85 nm² by 22.5 Å, with a dipole correction. Its k-mesh is 2×2 shifted for structures and 3×3 shifted for energies, which are extrapolated from a Gaussian smearing of 0.2 eV. Each energy had a search for lower electronic states. rev-vdW-DF2's also tested for a magnet, and the other methods have spin only where it found one. Wavenumbers are with the slab held still, so by the reduced mass the stretch of a bond to one of its atoms is too low, by up to about half where that atom is much the lighter. Reactants and products are each at their lowest found, and apart, from runs that aren't among those timed here. Free molecules and solids were relaxed in rev-vdW-DF2 too, in cells and meshes of their own, and each method has one cutoff for them and the slab. Atoms count as bonded within 1.22 times the sum of their covalent radii plus 0.1 Å, and hollows of different stacking aren't told apart.", "search": "The learned potential PET-MAD began 18 scans and 40 guesses with the bonds half made, and refined the lowest, which it also tried at 24 other places. Another learned potential climbed from 32 copies of the lowest tops. DFT tried 3 of the lowest paths, and a lower one may exist. Moves between sites and conformers are taken to be faster than the step. One calculator jumped between all these structures, which is the likely cause of any warning on its trajectory's energy.", "known_errors": ["Against 15 barriers of small molecules on Ru, Rh, Ir and NiAl, derived from measurements (three are those of functionals that match molecular beams, one of them RPBE), the mean absolute error was 0.41 eV (46% of the mean size) in rev-vdW-DF2, 0.50 (55%) in r²SCAN+rVV10, 0.35 (39%) in optB88-vdW and 0.16 (18%) in RPBE. On average rev-vdW-DF2 put the 7 from the gas 0.56 eV (77%) too low, the 5 splittings on the surface 0.29 eV (31%) too low and the 3 recombinations 0.28 eV (22%) too high. In rev-vdW-DF2, 29 differences between them of over 0.2 eV (0.87 on average) were 58% off, and 86% had the right sign. So rev-vdW-DF2 missed our pass mark (0.2 eV and 25%, with differences under 50% off and 85% right in sign). RPBE met it. Trends between faces are barely tested. No measured case had a halogen, a precursor or a large ligand, or was on Mo or a silicide.", "A random 162 steps were searched again on PET-MAD alone, about three times as hard and from another seed. In rev-vdW-DF2 its top was over 0.1 eV lower (about 14% of a typical barrier) in 24, and that much higher in 11. Only 10 of the lower ones were converged saddles that lead to the products, and those were at most 0.5 eV lower.", "As a test of the program alone, VASP made r²SCAN+rVV10 single points on the same structures for 1099 steps of smaller fragments without spin. Its barriers differed from our DFT code's by a mean 0.004 eV (0.6% of their mean size), and by at most 0.03."], "outcome": "The top is a saddle that was converged on DFT's forces, with a negative curvature along its mode. DFT relaxations from its two sides gave the structures before and after it. Those could stop at 0.05 eV/Å, so either may be a shelf and no true minimum.", "top_above_the_reactants_eV": {"rev-vdW-DF2": 0.79, "r²SCAN+rVV10": 1.07, "optB88-vdW": 0.79, "RPBE": 0.77, "range": "0.30 eV, 35% of their mean size (0.28 eV without RPBE)"}, "top_above_the_free_molecule_eV": {"rev-vdW-DF2": -2.62, "r²SCAN+rVV10": -2.67, "optB88-vdW": -2.42, "RPBE": -1.2, "range": "1.47 eV, 66% of their mean size (0.25 eV without RPBE)", "signs": "agree"}, "reaction_energy_eV": {"rev-vdW-DF2": 0.35, "r²SCAN+rVV10": 0.57, "optB88-vdW": 0.35, "RPBE": 0.37, "range": "0.22 eV, 54% of their mean size (0.22 eV without RPBE)", "signs": "agree"}, "rates": {"about": "By transition-state theory, at kT/h over the highest in free energy of the top and the two sides, with no tunnelling, diffusion or count of equivalent paths. Where two fragments meet, a constant is per site, and is to be multiplied by both coverages. The adsorbate's atoms vibrate harmonically on a rigid slab, with imaginary modes and those under 50 cm⁻¹ raised to that, which understates the entropy of what is loosely bound.", "°C": [200, 300, 400], "forward": {"rev-vdW-DF2_zero_point_change_to_the_top_eV": -0.06, "rev-vdW-DF2_prefactor_over_the_top_at_300_°C_per_s": "8.8e+12", "log10_rate_constant_per_s": {"rev-vdW-DF2": [5.0, 6.5, 7.5], "r²SCAN+rVV10": [2.1, 4.0, 5.4], "optB88-vdW": [5.1, 6.5, 7.5], "RPBE": [5.3, 6.7, 7.7], "range": [3.2, 2.7, 2.3], "range_without_RPBE": [3.0, 2.5, 2.1]}}, "backward": {"rev-vdW-DF2_zero_point_change_to_the_top_eV": 0.01, "rev-vdW-DF2_prefactor_over_the_top_at_300_°C_per_s": "5.1e+12", "log10_rate_constant_per_s": {"rev-vdW-DF2": [7.9, 8.8, 9.4], "r²SCAN+rVV10": [7.3, 8.2, 8.9], "optB88-vdW": [7.9, 8.8, 9.4], "RPBE": [8.4, 9.1, 9.7], "range": [1.1, 0.9, 0.8], "range_without_RPBE": [0.6, 0.6, 0.5]}}, "from_the_gas": {"about": "Of an ideal gas that is trapped at every collision, and then either leaves or takes this step, on 15 sites a nm².", "collisions_per_site_and_s_at_10_Pa": [11000.0, 10000.0, 9200.0], "log10_chance_per_collision": {"rev-vdW-DF2": [0.0, 0.0, 0.0], "r²SCAN+rVV10": [0.0, 0.0, 0.0], "optB88-vdW": [0.0, 0.0, 0.0], "RPBE": [0.0, 0.0, 0.0], "range": [0.0, 0.0, 0.0], "range_without_RPBE": [0.0, 0.0, 0.0]}}}, "in_rev-vdW-DF2": {"apart": {"CHCCHO*": "C to 3 Co (×2); C to 1 Co; O to 2 Co", "HCO*": "C to 2 Co; O to 2 Co", "CHC*": "C to 3 Co (×2)"}, "along_the_path": {"before": {"eV_against_the_top_on_the_structures_mesh": -0.8, "parting_C3–C4_Å": 1.43, "bonded": "C to 3 Co (×2); C to 1 Co; O to 2 Co"}, "top": {"eV_against_the_top_on_the_structures_mesh": 0.0, "parting_C3–C4_Å": 1.96, "bonded": "C to 3 Co (×2); C to 1 Co; O to 1 Co"}, "after": {"eV_against_the_top_on_the_structures_mesh": -0.51, "parting_C3–C4_Å": 2.71, "bonded": "C to 3 Co (×2); C to 2 Co; O to 2 Co"}}, "at_the_top": {"bonds_to_the_slab_Å": {"C1–Co(s)": [2.06, 2.07, 2.1], "C3–Co(s)": [1.84, 1.92, 1.94], "C4–Co(s)": [1.9], "O6–Co(s)": [2.01]}, "own_bonds_Å": {"C1–H2": 1.1, "C1–C3": 1.37, "C4–H5": 1.11, "C4–O6": 1.27}, "bader_charge_e": -1.11, "bader_charges_e": {"C1": -0.36, "H2": 0.1, "C3": -0.5, "C4": 0.65, "H5": 0.07, "O6": -1.08}, "work_function_eV": {"clean": 5.21, "with_it": 4.75}, "d_band_centre_of_the_bonded_atoms_when_clean_eV": -1.39, "moment_of_the_cell_μB": {"clean": 106.89, "with_it": 104.56}, "largest_move_of_a_slab_atom_Å": 0.13, "wavenumbers_cm-1": "332i 137 220 238 302 325 419 435 459 552 705 790 897 1208 1308 1339 2919 3032", "structure_Å": "C1 0.00 0.00 1.51; H2 -0.40 0.25 2.50; C3 1.14 -0.69 1.19; C4 2.96 -0.98 1.86; H5 2.92 -1.66 2.73; O6 3.60 0.11 1.98; Co(s) -1.31 0.71 0.09; Co(s) -0.17 -1.48 0.03; Co(s) 1.13 0.83 -0.01; Co(s) 2.40 -1.48 0.11; Co(s) 3.66 0.77 0.08"}}, "notes": ["No barrier was sought between the gas and its adsorbed state."], "run_times": ["a search for a fragment's poses with the learned potential PET-MAD (70 atoms): 392 s on 16 vCPUs (AMD EPYC).", "a search for a step's saddles with the learned potential PET-MAD (70 atoms): 667 s on 16 vCPUs (Intel Xeon).", "rev-vdW-DF2 search for a saddle and its ends in our DFT code, with the learned potential PET-MAD choosing the steps, 2 runs (70 atoms): 768 to 790 s each on 16 vCPUs (AMD EPYC, Intel Xeon).", "rev-vdW-DF2 relaxation of a slab in our DFT code (64 atoms): 82 s on 16 vCPUs (Intel Xeon).", "rev-vdW-DF2 single point on a slab in our DFT code, with a search for lower electronic states, 3 runs (64 to 70 atoms): 138 to 294 s each on 16 vCPUs (AMD EPYC, Intel Xeon).", "r²SCAN+rVV10 single point on a slab in our DFT code, with a search for lower electronic states, 2 runs (64 to 70 atoms): 241 to 286 s each on 16 vCPUs (AMD EPYC).", "optB88-vdW single point on a slab in our DFT code, with a search for lower electronic states, 2 runs (64 to 70 atoms): 277 to 313 s each on 16 vCPUs (Intel Xeon).", "RPBE single point on a slab in our DFT code, with a search for lower electronic states, 2 runs (64 to 70 atoms): 124 to 206 s each on 16 vCPUs (AMD EPYC, Intel Xeon).", "searches for saddles and their ends with a learned potential, and not DFT (70 atoms): 12 s on one shared H100.", "rev-vdW-DF2 force constants of an adsorbate by finite differences in our DFT code (70 atoms): 744 s on 16 vCPUs (AMD EPYC)."]}